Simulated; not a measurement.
{"formula": "Rh6Ge2Si", "space_group": "P-62m", "property": "band gap", "method": {"name": "HSE06, without phonons or spin–orbit coupling", "program": "dft", "known_error": "In our tests HSE06 closed several narrow gaps, of up to 0.3 eV, and an optical one of 0.75 eV. A zero can also be false where the real crystal has a lower symmetry."}, "structure": {"cell": {"a": 6.255, "c": 3.725}, "sites": [["Rh", "3f", 0.2525, 0, 0], ["Rh", "3g", 0.6043, 0, 0.5], ["Ge", "2c", "1/3", "2/3", 0], ["Si", "1b", 0, 0, 0.5]], "relaxed_in": "r²SCAN", "starting_structure": "a calculated one from the Open Quantum Materials Database"}, "values": {"band_gap_eV": 0.0}, "ground_state": {"method": "r²SCAN", "program": "dft", "energy_above_hull_meV_per_atom": 71, "band_gap_eV": 0.0, "magnetic_order": "none"}, "run_times": {"this_property": ["HSE06 single point with band energies (9 atoms, 175 k-points, bands at 12 k-points): 64 s on 16 vCPUs (AMD EPYC)."]}}